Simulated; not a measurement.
{"formula": "Ag3HfF8", "space_group": "Pm-3m", "property": "magnetocrystalline anisotropy and orbital moments", "method": {"name": "r²SCAN with spin–orbit coupling, by second variation with a local stand-in for r²SCAN's exchange–correlation kernel in the spins' response", "program": "dft", "known_error": "On 20 ferromagnetic metals in our tests, given their measured structures and orders, it had the measured easy direction for 15 and the anisotropy constant within a factor of two for 10, but another order can reverse its sign."}, "notes": ["These values belong to the calculated collinear order, which may well not be the real one, and another order would have others.", "The finest k-mesh has 256 points, with 96 empty bands and a smearing of 0.1 eV.", "By its cubic symmetry the crystal has no anisotropy of second order.", "The remaining notes are on the crystal's structure and ground state.", "Without a U, r²SCAN can turn an insulating oxide or halide with moments into a metal.", "r²SCAN can give a metal moments that are too large, or that the real one lacks, and can choose the wrong order."], "caution": "The crystal's structure or ground state is in some doubt; see the notes after the results.", "structure": {"cell": {"a": 5.439}, "sites": [["Ag", "3c", 0, 0.5, 0.5], ["Hf", "1a", 0, 0, 0], ["F", "8g", 0.2258, 0.2258, 0.2258]], "relaxed_in": "r²SCAN", "starting_structure": "a calculated one from the Alexandria database"}, "values": {"anisotropy_constant_MJ_per_m3": null}, "ground_state": {"method": "r²SCAN", "program": "dft", "energy_above_hull_meV_per_atom": 63, "magnetic_order": "ferromagnetic"}, "notes_on_the_results": {"notes": ["None of the figures below is given as a value, since it is an oxide or a halide that comes out as a metal, which is often false and then spoils the anisotropy.", "Spin–orbit coupling is added to the collinear state by second variation. In r²SCAN the spin moments within atomic spheres are Ag 0.25, F 0.03 μB. The net spin moment gives μ₀M = 0.07 T.", "Orbital moments within atomic spheres, in second variation, with the spins along a, and positive where parallel to the atom's spin: Ag 0.119; F −0.003 μB.", "The remaining notes are on the crystal's structure and ground state.", "The Ag ions lie on a symmetry axis and, by a rough count from the net moment, may have their d level partly filled. Uniform strains that split it led to no clearly lower state, but no run started from a Jahn–Teller distortion that alternates from ion to ion. So r²SCAN could have missed a gap that needs such a distortion, or an order of the orbitals or charges.", "The ground state's Fermi level lies about 0.1 eV below a gap of about 3.1 eV, with 1 hole between them for every 12 atoms."]}, "run_times": {"this_property": ["r²SCAN single point with force-theorem magnetic anisotropy (12 atoms, 256 k-points, spin-polarised): 40 s on 4 vCPUs (AMD EPYC)."]}}